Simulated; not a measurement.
{"formula": "Li6CuB4O10", "space_group": "P-1", "property": "relaxed structure and formation energy", "method": {"name": "r²SCAN", "program": "dft", "known_error": "On oxides and halides in our tests, it missed measured formation enthalpies by 0.07 eV per atom and volumes by 1% on average. Its competing phases and elements may have used any of our builds. Put on one zero, their energies agreed within 0.13 meV per atom in nine of ten, but about one magnetic run in fifty ended in another state."}, "notes": ["A learned potential took the relaxation's first steps, and DFT finished it. No distortion of lower symmetry was looked for, except any that an order of spins or orbitals brings, so the crystal may be unstable against one.", "The hull is built from a list of measured and predicted phases of these elements, in the same method. Most of those were relaxed by a learned potential and then loosely by DFT, which in a few left the potential's cell as it was.", "In our tests the cohesive energies of 22 transition metals missed by 0.4 eV per atom on average, and a compound carries its elements' errors in proportion.", "A label such as Li1 counts that element's sites, in the structure's order.", "The formation energy is relative to bcc Li, fcc Cu, α-rhombohedral B and O₂ molecules.", "The relaxed crystal is itself among the listed phases, one from the Materials Project.", "r²SCAN can choose the wrong magnetic order, or give one to a crystal that really has none."], "caution": "Some of these results are doubtful; see the notes after them.", "values": {"formation_energy_eV_per_atom": -2.333, "energy_above_hull_meV_per_atom": 11, "cohesive_energy_eV_per_atom": 5.5, "band_gap_eV": 1.94, "gap_is_direct": false, "least_direct_gap_eV": 2.33, "density_g_per_cm3": 2.58, "volume_Å3_per_atom": 9.46, "magnetic_order": "ferromagnetic", "kind_of_order_is_decided_in_this_method": false, "net_moment_μB_per_formula_unit": 1.0, "dimensions_of_bonding": 3, "is_polar": false, "nearest_neighbours_Å": {"B–O": 1.34, "Li–O": 1.89, "Cu–O": 1.94}, "neighbours": {"Li1 and Li2": "5 O (4 at 1.91 to 2.05 and 1 at 2.39 to 2.45 Å)", "Li3": "4 O at 1.89 to 2.06 Å [LiO₄, with angles of 84 to 146°]", "Cu": "4 O (2 at 1.94 and 2 at 1.96 Å) [CuO₄ square, angles 85 to 95°]", "B1 and B2": "3 O at 1.34 to 1.44 Å", "O1": "1 B at 1.36 Å, 1 Cu at 1.96 Å and 3 Li (1 at 2.02, 1 at 2.06 and 1 at 2.39 Å)", "O2 and O5": "1 B at 1.36 Å and 4 Li at 1.91 to 2.05 Å", "O3": "2 B at 1.41 and 1.44 Å (128° apart) and 2 Li at 1.93 and 2.45 Å", "O4": "1 B at 1.34 Å, 1 Li at 1.89 Å and 1 Cu at 1.94 Å"}, "shortest_distances_of_other_pairs_Å": {"Li–B": 2.37, "Li–Li": 2.5, "Li–Cu": 2.77, "Cu–Cu": 3.29}, "lowest_mixture_of_other_formulas": [{"formula": "LiBO2", "space_group": "I-42d", "share_of_atoms": 0.571, "formation_energy_eV_per_atom": -2.562, "structure_is_from": "the Materials Project"}, {"formula": "Li3BO3", "space_group": "P2_1/c", "share_of_atoms": 0.333, "formation_energy_eV_per_atom": -2.42, "structure_is_from": "the Materials Project"}, {"formula": "CuO", "space_group": "C2/c", "share_of_atoms": 0.095, "formation_energy_eV_per_atom": -0.771, "structure_is_from": "the Materials Project"}], "energy_above_that_mixture_meV_per_atom": 11}, "measured": ["Measured on Li6CuB4O10 (P1): volume 9.40 Å³/atom (153 K, diffraction)."], "structure": {"cell": {"a": 3.285, "b": 6.686, "c": 9.246, "alpha": 78.58, "beta": 90.11, "gamma": 86.31}, "sites": [["Li", "2i", 0.0285, 0.4798, 0.3555], ["Li", "2i", 0.4316, 0.7903, 0.531], ["Li", "2i", 0.4805, 0.6531, 0.1245], ["Cu", "1a", 0, 0, 0], ["B", "2i", 0.1275, 0.1483, 0.6852], ["B", "2i", 0.3769, 0.7771, 0.7886], ["O", "2i", 0.031, 0.2014, 0.816], ["O", "2i", 0.0561, 0.2806, 0.5546], ["O", "2i", 0.328, 0.959, 0.6761], ["O", "2i", 0.3225, 0.7851, 0.9311], ["O", "2i", 0.4707, 0.6066, 0.7326]], "relaxed_in": "r²SCAN", "before_relaxation": {"source": "a calculated one from the Materials Project", "space_group": "P-1", "cell": {"a": 3.365, "b": 6.768, "c": 9.366, "alpha": 78.8, "beta": 89.6, "gamma": 86.22}, "sites": [["Li", "2i", 0.0297, 0.4806, 0.3527], ["Li", "2i", 0.4286, 0.7911, 0.53], ["Li", "2i", 0.4853, 0.6529, 0.1239], ["Cu", "1a", 0, 0, 0], ["B", "2i", 0.1236, 0.1474, 0.6862], ["B", "2i", 0.3845, 0.7811, 0.7898], ["O", "2i", 0.0247, 0.2015, 0.8157], ["O", "2i", 0.0575, 0.279, 0.5562], ["O", "2i", 0.3196, 0.9587, 0.6766], ["O", "2i", 0.354, 0.7935, 0.9313], ["O", "2i", 0.4704, 0.609, 0.7351]]}}, "notes_on_the_results": {"notes": ["Another state ties with parallel spins, which are shown by convention.", "The lowest orders that were compared lie within 1 meV per magnetic atom of each other, so in this method the crystal would order only below about 10 K, if at all, unless other pairs of spins couple more strongly.", "Through its 5 O, Li1 shares edges with 5 Li and 1 B, and corners with 4 Li (Li–O–Li 113 to 123°), 1 Cu and 3 B. Through its 5 O, Li2 shares edges with 3 Li and 2 B, and corners with 5 Li (Li–O–Li 113 to 156°) and 3 B. Through its 4 O, Li3 shares edges with 2 Li and 1 Cu, and corners with 3 Li (Li–O–Li 107 to 156°), 1 Cu and 4 B. Through its 4 O, Cu shares edges with 2 Li, and corners with 4 Li and 4 B. Through its 3 O, B1 shares edges with 2 Li, and corners with 5 Li, 1 Cu and 1 B (B–O–B 128°). Through its 3 O, B2 shares an edge with 1 Li, and corners with 5 Li, 1 Cu and 1 B (B–O–B 128°).", "Another structure of this formula, one from the Materials Project in space group P-1 too, lies 2 meV per atom above the crystal, which counts as a tie, and has nearly the same volume.", "The magnetic order is undecided, since the lowest states are too close to rank with confidence.", "The band gap runs from the top of the valence bands at the zone-boundary point k = (0, 0.5, 0) in the majority spin to the bottom of the conduction bands at the zone-boundary point k = (0, 0, 0.5) in the other. The least direct gap within one spin lies at the zone-boundary point k = (0.5, 0.5, 0). Here k is in the reciprocal axes of the conventional cell.", "Without a U, the gap in r²SCAN of a compound with moments on an open d shell can be several times too narrow."]}, "run_times": {"relaxation_and_ground_state": ["The learned potential PET-MAD, first guess at the structure, which DFT may not use (21 atoms): 26 s on 4 vCPUs (AMD EPYC).", "r²SCAN single point, 18 runs (spin-polarised): from 7 s (42 atoms, 24 k-points, light settings) to 29 s (42 atoms, 120 k-points) on 16 vCPUs, summing to 3.5 min.", "r²SCAN single point (21 atoms, 48 k-points, light settings): 10 s on 4 vCPUs (AMD EPYC).", "r²SCAN relaxation (21 atoms, 48 k-points, spin-polarised, 6 steps): 16 s on 16 vCPUs (AMD EPYC).", "r²SCAN single point with band energies, 3 runs (21 atoms, 240 k-points, spin-polarised): from 21 s (bands at 15 k-points) to 28 s (bands at 82 k-points) on 16 vCPUs (AMD EPYC), summing to 76 s.", "Together these used 83 vCPU-minutes."]}}